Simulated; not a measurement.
{"formula": "TaW2Mo", "space_group": "Immm", "property": "electric field gradients and quadrupole couplings", "method": {"name": "r²SCAN", "program": "dft", "known_error": "In our tests on 74 crystals, 83 quadrupole couplings of various elements lay typically 10% from the measured ones, and within 25% four times in five, though small ones can be far off."}, "notes": ["The gradients are for atoms at rest. Vzz is the tensor's principal value of largest size. A coupling is the size of eQVzz/h, for the isotope's tabulated quadrupole moment Q (Stone, IAEA, INDC(NDS)-0833, 2021).", "Spin–orbit coupling is left out, which can move the gradients at and beside Ta and W. In our tests it moved some heavy elements' by next to nothing, and Bi's in Bi₂Se₃ by over half.", "We haven't compared a gradient at W with measurement, so the known error doesn't cover it."], "caution": "Some of these results are doubtful; see the notes after them.", "structure": {"cell": {"a": 3.189, "b": 4.493, "c": 9.076}, "sites": [["Ta", "2a", 0, 0, 0], ["W", "4j", 0.5, 0, 0.2541], ["Mo", "2c", 0.5, 0.5, 0]], "relaxed_in": "r²SCAN", "starting_structure": "a calculated one from the Alexandria database"}, "values": {"sites": {"Ta": {"Vzz_1e21_V_per_m2": 4.26, "asymmetry": 0.61, "isotope": "181Ta", "quadrupole_coupling_size_MHz": 327, "highest_NQR_line_MHz": 67.2}, "W": {"Vzz_1e21_V_per_m2": -5.18, "asymmetry": 0.38}, "Mo": {"Vzz_1e21_V_per_m2": 2.46, "asymmetry": 0.16, "Vzz_axis": "along b", "isotope": "95Mo", "quadrupole_coupling_size_MHz": 1.31, "highest_NQR_line_MHz": 0.391}}}, "ground_state": {"method": "r²SCAN", "program": "dft", "energy_above_hull_meV_per_atom": 6, "magnetic_order": "none"}, "notes_on_the_results": {"notes": ["By Löwdin's projections, Mo's d orbitals hold 5.36 electrons, and dxy + dx²−y² − (dxz + dyz)/2 − dz² is −0.08, with z along the axis of Vzz. These counts move charge from anions to cations, so they compare only between sites with like neighbours, and to about 0.03 electron. A positive imbalance makes Vzz more positive, but uneven p orbitals, which aren't counted, often outweigh it.", "At Ta and W, a coarser mesh of k-points may change the gradient by up to a quarter, or by 0.04 × 10²¹ V/m² where it is small."]}, "run_times": {"this_property": ["r²SCAN single point with electric field gradients, 2 runs (4 atoms): 11 s (6,561 k-points) and 27 s (16,000 k-points) on 16 vCPUs (AMD EPYC).", "r²SCAN single point (4 atoms, 3,456 k-points): 50 s on 4 vCPUs (Intel Xeon).", "Together these used 13 vCPU-minutes."]}}